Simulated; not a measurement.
{"material": "BaSn₀.₇₅Ti₀.₂₅O₃/KTaO₃ on BaSn₀.₇₅Ti₀.₂₅O₃(001)", "family": "junctions of perovskite oxides", "design": {"substrate": "BaSn0.75Ti0.25O3", "face": "001", "first": "BaSn0.75Ti0.25O3", "second": "KTaO3"}, "junction": "BaSn₀.₇₅Ti₀.₂₅O₃/KTaO₃ on BaSn₀.₇₅Ti₀.₂₅O₃(001)", "structure": "perovskite", "substrate": "BaSn₀.₇₅Ti₀.₂₅O₃", "face": "(001)", "method": {"program": "dft", "version": "0.2.0 for most permittivities and relaxations of superlattices", "settings": "PAW at 520 eV. Each layer is relaxed in r²SCAN as a strained bulk crystal. Its band edges are those of a dielectric-dependent hybrid, which is PBE0 with its share of exact exchange set once to the inverse of the layer's electronic permittivity in r²SCAN. r²SCAN adds the shifts from a finer k-mesh and from spin–orbit coupling. The potentials at the atoms of an r²SCAN superlattice line up the two layers, whose middles are held while the interfaces relax, and the barriers are the mean of its two interfaces'."}, "check_against_measurements": {"summary": "The barrier for holes was compared with five measured junctions (Schafranek et al., 2011; Treske et al., 2015; Baniecki et al., 2017; Kim et al., 2019; Hoffmann et al., 2026), which are too few for a verdict. Two of the five are photoemission values that their authors think 0.3 and 0.4 eV too small, and two more junctions were left out since laboratories disagree. Its mean error was 0.58 eV in a value, more than the measured values' mean size of 0.34 eV, and 0.43 eV in a change between two junctions, which beats predicting no change (0.73 eV) only through one of the five. Two barriers calculated as 1.1 eV were measured as 0.16 and 0.30 eV, and one calculated as −0.54 eV as 0.15 eV. HSE06, which hadn't been chosen beforehand, did better on the same five, with 0.37 eV in a value and 0.16 eV in a change. The barrier for electrons did worse than predicting no change, with a mean error of 1.2 eV on six junctions, whose values were derived from valence offsets and gaps, or from tunnelling fits that their authors call underestimates (Kim et al., 2017 and 2019; Cho et al., 2021). Alloys and the gaps are unchecked.", "properties": {"barrier for holes": {"bar": "missed, with too few cases, an error in a change of 0.43 eV, against a bar of 0.35 and 0.73 for predicting no change, and an error in a value of 0.58 eV, against a bar of 0.17", "least_change_taken_as_resolved": "0.75 eV"}}, "failed": {"barrier for electrons": "an error in a change of 0.83 eV, against a bar of 0.13 and 0.27 for predicting no change"}}, "warnings": "An alloy is one small ordered cell, the interfaces are undoped, and the atoms don't vibrate. Whether a layer could be grown, or would relax its strain, separate or take another structure, is untested. Each bulk layer keeps a centre of inversion, so a ferroelectric is calculated unpolarised. The superlattice's free planes can polarise. In five junctions with a titanate, barring their moves in the plane changed the r²SCAN line-up by up to 0.05 eV. Relaxed in the DFT code's r²SCAN, eleven alloys' lattice constants lay from 0.1% below to 0.8% above the interpolated ones, so an alloy's strains can be out by that much. Two B cations in equal amounts are in rock-salt order, whose gap may be far from a random alloy's. The layers share an AO plane at one interface and a BO₂ plane at the other, and the barriers are the mean of the two. Those planes leave no charge even where the cations' valences differ, so any electron gas is left out.", "definitions": "The barrier for electrons is the second layer's conduction edge less the first's, and that for holes is the first's valence edge less the second's. Of the four methods, the last is the result, and the only one that the check against measurements speaks of. The substrate only sets the lattice in the plane. Strain is positive under tension, against a lattice that in an alloy is interpolated linearly between calculated ones.", "barriers_from_the_first_layer_into_the_second_eV": {"r²SCAN": {"electrons": -0.244, "holes": -0.261}, "HSE06": {"electrons": -0.14, "holes": -0.367}, "dielectric-dependent hybrid": {"electrons": -0.163, "holes": -0.469}, "that hybrid with spin–orbit coupling": {"electrons": -0.305, "holes": -0.461}}, "calculated_alignment": "straddling (type I)", "layers": [{"material": "BaSn₀.₇₅Ti₀.₂₅O₃", "is_an_ordered_model_of_an_alloy": true, "strains_along_the_cell_vectors_in_the_plane_percent": [0.0, 0.0], "principal_strains_in_the_plane_percent": [0.0, 0.0], "strain_along_the_growth_percent": -0.0, "mean_bonds_A": {"Sn–O": 2.066, "Ti–O": 1.996}, "mean_B_O_B_angles_degrees": {"in the plane": 180.0, "across the plane": 180.0}, "electronic_permittivity_r2scan": 4.58, "share_of_exact_exchange": 0.219, "orbitals_of_the_edges_r2scan": {"valence": {"O 2p": 1.0}, "conduction": {"O 2s": 0.212, "O 2p": 0.163, "Sn 5s": 0.534, "Ti 4s": 0.023, "Ti 3d": 0.012, "Ba 5s": 0.008, "Ba 6s": 0.044}}, "gap_eV": {"r²SCAN": 2.937, "HSE06": 3.878, "dielectric-dependent hybrid": 4.314, "that hybrid with spin–orbit coupling": 4.315}, "structure_before_relaxing_A": {"symbols": ["O", "O", "O", "O", "O", "O", "O", "O", "O", "O", "O", "O", "Sn", "Sn", "Sn", "Ti", "Ba", "Ba", "Ba", "Ba"], "cell": [[5.794, 0.0, 0.0], [0.0, 5.794, 0.0], [0.0, 0.0, 8.194]], "positions": [[1.30365, 1.59335, -0.204849], [4.20065, 1.30365, 0.204849], [1.59335, 4.49035, -0.204849], [4.49035, 4.20065, 0.204849], [0.289702, 0.0, 2.0485], [2.607298, 2.897, 2.0485], [1.30365, 1.59335, 4.301849], [4.20065, 1.30365, 3.892151], [1.59335, 4.49035, 4.301849], [4.49035, 4.20065, 3.892151], [-0.289702, 0.0, 6.1455], [3.186702, 2.897, 6.1455], [0.0, 0.0, 0.0], [2.897, 2.897, 0.0], [0.0, 0.0, 4.097], [2.897, 2.897, 4.097], [2.897, 0.0, 2.0485], [0.0, 2.897, 2.0485], [2.897, 0.0, 6.1455], [0.0, 2.897, 6.1455]]}, "structure_after_relaxing_A": {"symbols": ["O", "O", "O", "O", "O", "O", "O", "O", "O", "O", "O", "O", "Sn", "Sn", "Sn", "Ti", "Ba", "Ba", "Ba", "Ba"], "cell": [[5.794, 0.0, 0.0], [0.0, 5.794, 0.0], [6.8e-05, -0.000128, 8.193806]], "positions": [[1.448775, 1.449963, 8.193728], [4.343908, 1.448708, 0.000113], [1.45016, 4.345164, 8.193693], [4.345293, 4.343909, 7.8e-05], [0.000148, -7e-05, 2.056416], [2.8969, 2.896948, 2.108402], [1.482907, 1.482347, 4.096964], [4.311585, 1.482773, 4.096812], [1.482483, 4.311099, 4.096994], [4.311161, 4.311526, 4.096842], [5.793919, -5.8e-05, 6.13739], [2.897167, 2.896924, 6.085404], [0.0, 0.0, 0.0], [2.897, 2.897, 0.0], [3.4e-05, -6.4e-05, 4.096903], [2.897034, 2.896936, 4.096903], [2.897012, 5e-06, 2.077075], [3.2e-05, 2.897013, 2.077108], [2.897056, -0.000133, 6.116731], [3.6e-05, 2.896859, 6.116698]]}}, {"material": "KTaO₃", "is_an_ordered_model_of_an_alloy": false, "strains_along_the_cell_vectors_in_the_plane_percent": [2.68, 2.68], "principal_strains_in_the_plane_percent": [2.68, 2.68], "strain_along_the_growth_percent": -0.89, "mean_bonds_A": {"Ta–O": 2.025}, "mean_B_O_B_angles_degrees": {"in the plane": 180.0, "across the plane": 180.0}, "electronic_permittivity_r2scan": 5.0, "share_of_exact_exchange": 0.2, "orbitals_of_the_edges_r2scan": {"valence": {"O 2p": 1.0}, "conduction": {"Ta 5d": 1.0}}, "gap_eV": {"r²SCAN": 2.432, "HSE06": 3.371, "dielectric-dependent hybrid": 3.682, "that hybrid with spin–orbit coupling": 3.549}, "structure_before_relaxing_A": {"symbols": ["O", "O", "O", "O", "O", "O", "O", "O", "O", "O", "O", "O", "Ta", "Ta", "Ta", "Ta", "K", "K", "K", "K"], "cell": [[5.794, 0.0, 0.0], [0.0, 5.794, 0.0], [0.0, 0.0, 7.854559]], "positions": [[1.30365, 1.59335, -0.196374], [4.20065, 1.30365, 0.196374], [1.59335, 4.49035, -0.196374], [4.49035, 4.20065, 0.196374], [0.289685, 0.0, 1.96364], [2.607315, 2.897, 1.96364], [1.30365, 1.59335, 4.123654], [4.20065, 1.30365, 3.730906], [1.59335, 4.49035, 4.123654], [4.49035, 4.20065, 3.730906], [-0.289685, 0.0, 5.89092], [3.186685, 2.897, 5.89092], [0.0, 0.0, 0.0], [2.897, 2.897, 0.0], [0.0, 0.0, 3.92728], [2.897, 2.897, 3.92728], [2.897, 0.0, 1.96364], [0.0, 2.897, 1.96364], [2.897, 0.0, 5.89092], [0.0, 2.897, 5.89092]]}, "structure_after_relaxing_A": {"symbols": ["O", "O", "O", "O", "O", "O", "O", "O", "O", "O", "O", "O", "Ta", "Ta", "Ta", "Ta", "K", "K", "K", "K"], "cell": [[5.794, 0.0, 0.0], [0.0, 5.794, 0.0], [0.0, 0.0, 7.909135]], "positions": [[1.448656, 1.448344, 7.909357], [4.345656, 1.448656, -0.000221], [1.448344, 4.345344, 7.909357], [4.345344, 4.345656, -0.000221], [-5.3e-05, 0.000124, 1.977284], [2.897053, 2.897124, 1.977284], [1.448656, 1.448344, 3.954346], [4.345656, 1.448656, 3.954789], [1.448344, 4.345344, 3.954346], [4.345344, 4.345656, 3.954789], [5.794053, -0.000124, 5.931852], [2.896947, 2.896876, 5.931852], [-0.0, -0.0, 0.0], [2.897, 2.897, 0.0], [-0.0, -0.0, 3.954568], [2.897, 2.897, 3.954568], [2.897278, 0.000343, 1.977284], [-0.000278, 2.897343, 1.977284], [2.896722, -0.000343, 5.931852], [0.000278, 2.896657, 5.931852]]}}], "superlattice": {"thicknesses_A": {"BaSn₀.₇₅Ti₀.₂₅O₃": 22.5, "KTaO₃": 25.7}, "atoms_held": [1, 3, 6, 8, 11, 14, 17, 20, 23, 26, 29, 31, 34, 36, 39, 42, 45, 48, 51, 53, 56, 59, 63, 66, 70, 73, 76, 79, 82, 85, 89, 92, 95, 98, 102, 105, 108, 111, 115, 118], "structure_before_relaxing_A": {"symbols": ["O", "O", "O", "O", "O", "O", "O", "O", "O", "O", "O", "O", "O", "O", "O", "O", "O", "O", "O", "O", "O", "O", "O", "O", "O", "O", "O", "O", "O", "O", "O", "O", "O", "Sn", "Sn", "Sn", "Sn", "Sn", "Sn", "Sn", "Sn", "Ti", "Ti", "Ti", "Ba", "Ba", "Ba", "Ba", "Ba", "Ba", "Ba", "Ba", "Ba", "Ba", "Ba", "O", "O", "O", "O", "O", "O", "O", "O", "O", "O", "O", "O", "O", "O", "O", "O", "O", "O", "O", "O", "O", "O", "O", "O", "O", "O", "O", "O", "O", "O", "O", "O", "O", "O", "O", "O", "O", "O", "O", "Ta", "Ta", "Ta", "Ta", "Ta", "Ta", "Ta", "Ta", "Ta", "Ta", "Ta", "Ta", "Ta", "K", "K", "K", "K", "K", "K", "K", "K", "K", "K", "K", "K", "K"], "cell": [[5.794, 0.0, 0.0], [0.0, 5.794, 0.0], [0.000187, -0.000352, 48.237655]], "positions": [[1.448894, 1.449739, 48.237577], [1.448775, 1.449963, 8.193728], [1.448843, 1.449835, 16.387534], [4.343976, 1.44858, 8.193919], [4.344044, 1.448452, 16.387725], [1.450279, 4.34494, 48.237542], [1.45016, 4.345164, 8.193693], [1.450228, 4.345036, 16.387499], [4.345361, 4.343781, 8.193884], [4.345429, 4.343653, 16.38769], [0.000148, 5.79393, 2.056416], [0.000216, 5.793802, 10.250222], [0.000284, 5.793674, 18.444028], [2.8969, 2.896948, 2.108402], [2.896968, 2.89682, 10.302208], [2.897036, 2.896692, 18.496014], [1.482907, 1.482347, 4.096964], [1.482975, 1.482219, 12.29077], [1.483043, 1.482091, 20.484576], [4.311585, 1.482773, 4.096812], [4.311653, 1.482645, 12.290618], [4.311721, 1.482517, 20.484424], [1.482483, 4.311099, 4.096994], [1.482551, 4.310971, 12.2908], [1.482619, 4.310843, 20.484606], [4.311161, 4.311526, 4.096842], [4.311229, 4.311398, 12.290648], [4.311297, 4.31127, 20.484454], [5.793919, 5.793942, 6.13739], [5.793987, 5.793814, 14.331196], [2.897167, 2.896924, 6.085404], [2.897235, 2.896796, 14.27921], [2.897303, 2.896668, 22.473016], [0.0, -0.0, 0.0], [6.8e-05, 5.793872, 8.193806], [0.000136, 5.793744, 16.387612], [2.897068, 2.896872, 8.193806], [2.897136, 2.896744, 16.387612], [3.4e-05, 5.793936, 4.096903], [0.000102, 5.793808, 12.290709], [0.00017, 5.79368, 20.484515], [2.897034, 2.896936, 4.096903], [2.897102, 2.896808, 12.290709], [2.89717, 2.89668, 20.484515], [2.897012, 5e-06, 2.077075], [2.89708, 5.793877, 10.270881], [2.897148, 5.793749, 18.464687], [3.2e-05, 2.897013, 2.077108], [0.0001, 2.896885, 10.270914], [0.000168, 2.896757, 18.46472], [2.897056, 5.793867, 6.116731], [2.897124, 5.793739, 14.310537], [3.6e-05, 2.896859, 6.116698], [0.000104, 2.896731, 14.310504], [0.000172, 2.896603, 22.50431], [1.448843, 1.447992, 24.510472], [1.448843, 1.447992, 32.419607], [1.448843, 1.447992, 40.328742], [4.345843, 1.448304, 24.510029], [4.345843, 1.448304, 32.419164], [4.345843, 1.448304, 40.328299], [4.345843, 1.448304, 48.237434], [1.448531, 4.344992, 24.510472], [1.448531, 4.344992, 32.419607], [1.448531, 4.344992, 40.328742], [4.345531, 4.345304, 24.510029], [4.345531, 4.345304, 32.419164], [4.345531, 4.345304, 40.328299], [4.345531, 4.345304, 48.237434], [0.000134, 5.793772, 26.487534], [0.000134, -0.000228, 34.396669], [5.794134, -0.000228, 42.305804], [2.89724, 2.896772, 26.487534], [2.89724, 2.896772, 34.396669], [2.89724, 2.896772, 42.305804], [1.448843, 1.447992, 28.464596], [1.448843, 1.447992, 36.373731], [1.448843, 1.447992, 44.282866], [4.345843, 1.448304, 28.465039], [4.345843, 1.448304, 36.374174], [4.345843, 1.448304, 44.283309], [1.448531, 4.344992, 28.464596], [1.448531, 4.344992, 36.373731], [1.448531, 4.344992, 44.282866], [4.345531, 4.345304, 28.465039], [4.345531, 4.345304, 36.374174], [4.345531, 4.345304, 44.283309], [0.00024, 5.793524, 22.532967], [0.00024, 5.793524, 30.442102], [0.00024, 5.793524, 38.351237], [0.00024, 5.793524, 46.260372], [2.897134, 2.896524, 30.442102], [2.897134, 2.896524, 38.351237], [2.897134, 2.896524, 46.260372], [0.000187, 5.793648, 24.51025], [0.000187, 5.793648, 32.419385], [0.000187, 5.793648, 40.32852], [2.897187, 2.896648, 24.51025], [2.897187, 2.896648, 32.419385], [2.897187, 2.896648, 40.32852], [2.897, 2.897, -0.0], [0.000187, 5.793648, 28.464818], [0.000187, 5.793648, 36.373953], [0.000187, 5.793648, 44.283088], [2.897187, 2.896648, 28.464818], [2.897187, 2.896648, 36.373953], [2.897187, 2.896648, 44.283088], [2.897465, -9e-06, 26.487534], [2.897465, -9e-06, 34.396669], [2.897465, -9e-06, 42.305804], [5.793909, 2.896991, 26.487534], [5.793909, 2.896991, 34.396669], [5.793909, 2.896991, 42.305804], [2.896909, 5.793305, 22.532967], [2.896909, 5.793305, 30.442102], [2.896909, 5.793305, 38.351237], [2.896909, 5.793305, 46.260372], [0.000465, 2.896305, 30.442102], [0.000465, 2.896305, 38.351237], [0.000465, 2.896305, 46.260372]]}, "structure_after_relaxing_A": {"symbols": ["O", "O", "O", "O", "O", "O", "O", "O", "O", "O", "O", "O", "O", "O", "O", "O", "O", "O", "O", "O", "O", "O", "O", "O", "O", "O", "O", "O", "O", "O", "O", "O", "O", "Sn", "Sn", "Sn", "Sn", "Sn", "Sn", "Sn", "Sn", "Ti", "Ti", "Ti", "Ba", "Ba", "Ba", "Ba", "Ba", "Ba", "Ba", "Ba", "Ba", "Ba", "Ba", "O", "O", "O", "O", "O", "O", "O", "O", "O", "O", "O", "O", "O", "O", "O", "O", "O", "O", "O", "O", "O", "O", "O", "O", "O", "O", "O", "O", "O", "O", "O", "O", "O", "O", "O", "O", "O", "O", "O", "Ta", "Ta", "Ta", "Ta", "Ta", "Ta", "Ta", "Ta", "Ta", "Ta", "Ta", "Ta", "Ta", "K", "K", "K", "K", "K", "K", "K", "K", "K", "K", "K", "K", "K"], "cell": [[5.794, 0.0, 0.0], [0.0, 5.794, 0.0], [0.000187, -0.000352, 48.237655]], "positions": [[1.480943, 1.488851, 48.325512], [1.448775, 1.449963, 8.193728], [1.449636, 1.450074, 16.386271], [4.343976, 1.44858, 8.193919], [4.341526, 1.449778, 16.387992], [1.480711, 4.308198, 48.324528], [1.45016, 4.345164, 8.193693], [1.450088, 4.343849, 16.386245], [4.345361, 4.343781, 8.193884], [4.341988, 4.343239, 16.387957], [-0.000614, 5.794783, 2.052329], [0.000216, 5.793802, 10.250222], [-0.001995, 5.793685, 18.451681], [2.893356, 2.898482, 2.080397], [2.896968, 2.89682, 10.302208], [2.890533, 2.896687, 18.498201], [1.483159, 1.485755, 4.096801], [1.482975, 1.482219, 12.29077], [1.464734, 1.505844, 20.4774], [4.307432, 1.485713, 4.094515], [4.311653, 1.482645, 12.290618], [4.314414, 1.499151, 20.473815], [1.48297, 4.309808, 4.097084], [1.482551, 4.310971, 12.2908], [1.464655, 4.287449, 20.477314], [4.307259, 4.310249, 4.094796], [4.311229, 4.311398, 12.290648], [4.314404, 4.294226, 20.473717], [5.792313, 5.794438, 6.133381], [5.793987, 5.793814, 14.331196], [2.897059, 2.897375, 6.083988], [2.897235, 2.896796, 14.27921], [2.912073, 2.896996, 22.551006], [-0.006106, 0.001818, -0.007365], [6.8e-05, 5.793872, 8.193806], [-0.000928, 5.793729, 16.396205], [2.897068, 2.896872, 8.193806], [2.895621, 2.896737, 16.381274], [-0.001718, 5.794954, 4.091042], [0.000102, 5.793808, 12.290709], [-0.004929, 5.793648, 20.504448], [2.894996, 2.89793, 4.104725], [2.897102, 2.896808, 12.290709], [2.885779, 2.896675, 20.438633], [2.894651, 0.000755, 2.079341], [2.89708, 5.793877, 10.270881], [2.895632, 5.79373, 18.502428], [-0.00249, 2.898369, 2.07944], [0.0001, 2.896885, 10.270914], [-0.002987, 2.896713, 18.46441], [2.896127, 5.794444, 6.117385], [2.897124, 5.793739, 14.310537], [-0.001087, 2.897423, 6.117404], [0.000104, 2.896731, 14.310504], [-0.041742, 2.896714, 22.423578], [1.457098, 1.476632, 24.49941], [1.448843, 1.447992, 32.419607], [1.418876, 1.426025, 40.329102], [4.382503, 1.440933, 24.504735], [4.345843, 1.448304, 32.419164], [4.314733, 1.472687, 40.329355], [4.303639, 1.485543, 48.327299], [1.457071, 4.316681, 24.499519], [1.448531, 4.344992, 32.419607], [1.418864, 4.368387, 40.330084], [4.38253, 4.352289, 24.50483], [4.345531, 4.345304, 32.419164], [4.314617, 4.321852, 40.330066], [4.303476, 4.311592, 48.326036], [-0.003477, 5.793672, 26.485852], [0.000134, -0.000228, 34.396669], [5.78907, 0.001016, 42.304625], [2.895957, 2.896628, 26.490313], [2.89724, 2.896772, 34.396669], [2.891401, 2.897724, 42.306548], [1.426608, 1.42011, 28.465257], [1.448843, 1.447992, 36.373731], [1.469975, 1.479302, 44.279954], [4.327735, 1.47187, 28.464561], [4.345843, 1.448304, 36.374174], [4.356888, 1.429905, 44.278781], [1.426667, 4.37324, 28.465256], [1.448531, 4.344992, 36.373731], [1.471939, 4.317996, 44.280744], [4.327819, 4.321286, 28.464523], [4.345531, 4.345304, 36.374174], [4.358522, 4.36727, 44.278465], [0.01716, 5.793637, 22.565097], [-0.019636, 5.793673, 30.440666], [0.00024, 5.793524, 38.351237], [0.021064, 5.796084, 46.220789], [2.877211, 2.89666, 30.440857], [2.897134, 2.896524, 38.351237], [2.908669, 2.898737, 46.278816], [-0.123551, 5.793602, 24.524742], [0.000187, 5.793648, 32.419385], [0.147924, 5.794331, 40.335617], [2.773378, 2.896638, 24.475522], [2.897187, 2.896648, 32.419385], [3.043816, 2.897129, 40.329998], [2.89044, 2.898724, 0.003475], [0.158671, 5.793659, 28.475762], [0.000187, 5.793648, 36.373953], [-0.161512, 5.796339, 44.291335], [3.059016, 2.896617, 28.454824], [2.897187, 2.896648, 36.373953], [2.7439, 2.898331, 44.275603], [2.907064, -0.00036, 26.489686], [2.897465, -9e-06, 34.396669], [2.892618, 0.000798, 42.306377], [5.814663, 2.896629, 26.511018], [5.793909, 2.896991, 34.396669], [5.789766, 2.898266, 42.306348], [2.861059, 5.793618, 22.438604], [2.942497, 5.793605, 30.455705], [2.896909, 5.793305, 38.351237], [2.841069, 5.794572, 46.263621], [0.044243, 2.896639, 30.455913], [0.000465, 2.896305, 38.351237], [-0.047856, 2.899262, 46.261841]]}}, "run_times": ["r²SCAN relaxation of a strained layer in the DFT code, 4 runs (20 atoms): 35 to 134 s each on 16 vCPUs (Intel Xeon).", "r²SCAN bands and permittivity of a strained layer in the DFT code, 2 runs (20 atoms): 102 to 343 s each on 16 vCPUs (Intel Xeon).", "r²SCAN, HSE06, dielectric-dependent hybrid and spin–orbit levels of a strained layer in the DFT code, 2 runs (20 atoms): 207 to 382 s each on 16 vCPUs (Intel Xeon).", "r²SCAN relaxation of the superlattice (120 atoms): 294 s on 16 vCPUs (Intel Xeon)."]}